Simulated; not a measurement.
{"formula": "YbHf2Ir3", "space_group": "P4/mmm", "property": "electric field gradients and quadrupole couplings", "method": {"name": "r²SCAN", "program": "dft", "known_error": "In our tests on 74 crystals, none a known magnet or with a U, 83 quadrupole couplings lay typically 10% from the measured ones, but small ones can be far off, and in four salts with nearly degenerate d orbitals Fe's Mössbauer splittings were mostly 1.6 to 3 times too large."}, "notes": ["Spin–orbit coupling is left out, which can move the gradients at and beside Yb, Hf and Ir. In our tests it moved some heavy elements' by next to nothing, and Bi's in Bi₂Se₃ by over half.", "The gradients are those of the magnetic state, whose order, uneven filling of the orbitals or slight distortion can give a site a gradient or an asymmetry that the structure's symmetry forbids. An NQR line leaves out the hyperfine field of that order, which would split it.", "The remaining notes are on the crystal's structure and ground state.", "r²SCAN binds trivalent Yb too weakly, by about 0.6 eV for each Yb atom beyond its usual error, and divalent YbCl₂ by 0.4, in our tests against measurement. It also puts Yb's filled 4f levels too high, which narrows the gap of a compound of divalent Yb or closes it."], "caution": "Some of these results are doubtful; see the notes after them.", "structure": {"cell": {"a": 3.216, "c": 10.552}, "sites": [["Yb", "1a", 0, 0, 0], ["Hf", "2g", 0, 0, 0.3373], ["Ir", "1d", 0.5, 0.5, 0.5], ["Ir", "2h", 0.5, 0.5, 0.1949]], "relaxed_in": "r²SCAN", "starting_structure": "a guess, made by putting other elements into another crystal's structure, and relaxing or resizing it with learned potentials"}, "values": {"sites": null}, "ground_state": {"method": "r²SCAN", "program": "dft", "energy_above_hull_meV_per_atom": 20, "magnetic_order": "antiferromagnetic"}, "notes_on_the_results": {"notes": ["The gradients are for atoms at rest. Vzz is the tensor's principal value of largest size, in 10²¹ V/m², and η its asymmetry. C_Q is the size of eQVzz/h, for ¹⁹¹Ir, which has spin 3/2 and Q = +816 mb (Stone, IAEA, INDC(NDS)-0833, 2021). A site's number counts its element's sites in the structure's order. None is given as a value, since a gradient at Ir didn't settle.", "At Ir1, Vzz = −4.77 along c and η = 0, so ¹⁹¹Ir has C_Q = 94.1 MHz and its NQR line at 47.1 MHz.", "The gradient at Ir2 didn't settle, since its Vzz of about +0.47 changes by 0.25 on a coarser mesh of k-points.", "Vzz at other sites: Yb −4.80, Hf +1.68. Vzz at Yb is unsure, since the f shell may be partly filled, and this calculation can't be relied on for which of its orbitals are filled.", "At another element's site that isn't called unsure, a coarser mesh of k-points may change the gradient by up to a quarter, or by 0.04 × 10²¹ V/m² where it is small.", "The remaining notes are on the crystal's structure and ground state.", "DFT often gives a metal weak moments that the real one lacks, so this one's may not be real.", "Spin–orbit coupling takes the ground state's density of states at the Fermi level from 0.84 to 1.11 per eV per atom. So large a change may come from a sharp peak, and is then unreliable."]}, "run_times": {"this_property": ["r²SCAN single point with electric field gradients, 2 runs (12 atoms, spin-polarised, 800 eV cutoff): 2.9 min (484 k-points) and 4.1 min (800 k-points) on 16 vCPUs (Intel Xeon).", "r²SCAN single point (12 atoms, 512 k-points, spin-polarised): 2.0 min on 16 vCPUs (Intel Xeon).", "Together these used 2.4 vCPU-hours."]}}